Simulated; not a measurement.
{"formula": "Au4Ga3Sb3", "space_group": "P3m1", "property": "electric field gradients and quadrupole couplings", "method": {"name": "r²SCAN", "program": "dft", "known_error": "These runs use's own PAW data, which differ from the ground state's."}, "notes": ["The gradients are for atoms at rest. Vzz is the tensor's principal value of largest size. A coupling is the size of eQVzz/h, for the isotope's tabulated quadrupole moment Q (Stone, IAEA, INDC(NDS)-0833, 2021). A site's number counts its element's sites in the structure's order.", "Spin–orbit coupling is left out, which can move the gradients at and beside Au and Sb. In our tests it moved some heavy elements' by next to nothing, and Bi's in Bi₂Se₃ by over half."], "caution": "Some of these results are doubtful; see the notes after them.", "structure": {"cell": {"a": 4.406, "c": 13.159}, "sites": [["Au", "1a", 0, 0, 0], ["Au", "1a", 0, 0, 0.228], ["Au", "1b", "1/3", "2/3", 0.486], ["Au", "1b", "1/3", "2/3", 0.7094], ["Ga", "1a", 0, 0, 0.4243], ["Ga", "1a", 0, 0, 0.7761], ["Ga", "1b", "1/3", "2/3", 0.2895], ["Sb", "1b", "1/3", "2/3", 0.9177], ["Sb", "1c", "2/3", "1/3", 0.1247], ["Sb", "1c", "2/3", "1/3", 0.5913]], "relaxed_in": "r²SCAN", "starting_structure": "a calculated one, made by putting other elements into a structure from the Materials Project or the Crystallography Open Database and relaxing it with the learned potential PET-OMat"}, "values": {"sites": {"Au1": {"Vzz_1e21_V_per_m2": 4.49, "asymmetry": 0.0, "Vzz_axis": "along c (along its bonds to Au and Ga)", "isotope": "197Au", "quadrupole_coupling_size_MHz": 59.4, "highest_NQR_line_MHz": 29.7}, "Au2": {"Vzz_1e21_V_per_m2": 3.53, "asymmetry": 0.0, "Vzz_axis": "along c (towards a neighbouring Ga)", "isotope": "197Au", "quadrupole_coupling_size_MHz": 46.7, "highest_NQR_line_MHz": 23.4}, "Au3": {"Vzz_1e21_V_per_m2": 1.17, "asymmetry": 0.0, "Vzz_axis": "along c (towards a neighbouring Ga)", "isotope": "197Au", "quadrupole_coupling_size_MHz": 15.5, "highest_NQR_line_MHz": 7.76}, "Au4": {"Vzz_1e21_V_per_m2": -2.07, "asymmetry": 0.0, "Vzz_axis": "along c (along its bonds to Au and Sb)", "isotope": "197Au", "quadrupole_coupling_size_MHz": 27.4, "highest_NQR_line_MHz": 13.7}, "Ga1": {"Vzz_1e21_V_per_m2": -1.09, "asymmetry": 0.0, "isotope": "69Ga", "quadrupole_coupling_size_MHz": 4.49, "highest_NQR_line_MHz": 2.24}, "Ga2": {"Vzz_1e21_V_per_m2": 4.2, "asymmetry": 0.0, "isotope": "69Ga", "quadrupole_coupling_size_MHz": 17.4, "highest_NQR_line_MHz": 8.69}, "Ga3": {"Vzz_1e21_V_per_m2": -0.93, "asymmetry": 0.0, "isotope": "69Ga", "quadrupole_coupling_size_MHz": 3.86, "highest_NQR_line_MHz": 1.93}, "Sb1": {"Vzz_1e21_V_per_m2": 11.4, "asymmetry": 0.0, "isotope": "121Sb", "quadrupole_coupling_size_MHz": 150, "highest_NQR_line_MHz": 44.9}, "Sb2": {"Vzz_1e21_V_per_m2": 4.44, "asymmetry": 0.0, "isotope": "121Sb", "quadrupole_coupling_size_MHz": 58.2, "highest_NQR_line_MHz": 17.5}, "Sb3": {"Vzz_1e21_V_per_m2": 1.98, "asymmetry": 0.0, "isotope": "121Sb", "quadrupole_coupling_size_MHz": 26.0, "highest_NQR_line_MHz": 7.8}}}, "ground_state": {"method": "r²SCAN", "program": "dft", "energy_above_hull_meV_per_atom": 84, "magnetic_order": "none"}, "notes_on_the_results": {"notes": ["At Au2, a coarser mesh of k-points changes the gradient by 5%.", "At Au4, a coarser mesh of k-points changes the gradient by 6%.", "By Löwdin's projections in the DFT code, Au1's d orbitals hold 9.62 electrons, and dxy + dx²−y² − (dxz + dyz)/2 − dz² is −0.01, with z along the axis of Vzz; Au2's d orbitals hold 9.55 electrons, and dxy + dx²−y² − (dxz + dyz)/2 − dz² is −0.01, with z along the axis of Vzz; Au4's d orbitals hold 9.59 electrons, and dxy + dx²−y² − (dxz + dyz)/2 − dz² is +0.02, with z along the axis of Vzz. These counts move charge from anions to cations, so they compare only between sites with like neighbours, and to about 0.03 electron. A positive imbalance makes Vzz more positive, but uneven p orbitals, which aren't counted, often outweigh it.", "The gradient at Au1, Au2, Au3 and Au4 is less sure than the known error says. Those of linear gold(I) were 11 to 38% too small, and those of square-planar gold(III) up to 1.9 mm/s off, most of all where the measured one is near zero.", "At Ga1, Ga2, Ga3, Sb1, Sb2 and Sb3, a coarser mesh of k-points may change the gradient by up to a quarter, or by 0.04 × 10²¹ V/m² where it is small."]}, "run_times": {"this_property": ["r²SCAN single point with electric field gradients (10 atoms, 2,304 k-points): 6.5 min on 4 vCPUs (Intel Xeon).", "r²SCAN single point with electric field gradients on a coarser k-mesh as a check (10 atoms, 900 k-points): 2.6 min on 4 vCPUs (Intel Xeon).", "r²SCAN single point (10 atoms, 484 k-points): 50 s on 4 vCPUs (AMD EPYC).", "Together these used 40 vCPU-minutes."]}}